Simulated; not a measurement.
{"formula": "V5Si3", "space_group": "I4/mcm", "property": "relaxed structure and ground state", "method": {"name": "r²SCAN0", "program": "dft", "in_general": "The crystal is relaxed with density functional theory in a plane-wave PAW code, using r²SCAN0, a hybrid of r²SCAN with a quarter of exact exchange, with spin. DFT starts from a learned potential's guess (PET-MAD or PET-OMat) where that lies near the starting structure, and from the starting structure too where the guess goes far. A few collinear magnetic orders are tried wherever a moment survives, and the relaxation keeps the starting symmetry unless such an order lowers it. All this is at 0 K, for perfectly ordered crystals, without zero-point energy, spin–orbit coupling, a Hubbard U or long-range dispersion forces. Here r²SCAN relaxes each crystal first and searches its magnetic orders. r²SCAN0 then relaxes it again on a coarser k-mesh, and its energy is corrected to the usual mesh by the change that r²SCAN shows between the two. In HSE06, where we tested it, that leaves an error of about 2 meV per atom in an insulator, and up to 20 in a metal. Where both functionals give a crystal no moments and a gap of over 0.15 eV, and r²SCAN shows that the coarser mesh displaces its structure, that is corrected in the same way."}, "notes": ["r²SCAN0 began from r²SCAN's result, and ran on a coarser k-mesh. Its energy is corrected to the usual mesh by the change that r²SCAN shows between the two, which in a metal leaves it uncertain by 5 to 20 meV per atom."], "structure": {"cell": {"a": 9.272, "c": 4.652}, "sites": [["V", "4b", 0, 0.5, 0.25], ["V", "16k", 0.0737, 0.2255, 0], ["Si", "4a", 0, 0, 0.25], ["Si", "8h", 0.1665, 0.6665, 0]], "relaxed_in": "r²SCAN0", "starting_structure": "a measured one from the Crystallography Open Database", "before_relaxation": {"space_group": "I4/mcm", "cell": {"a": 9.429, "c": 4.756}, "sites": [["V", "4b", 0, 0.5, 0.25], ["V", "16k", 0.074, 0.223, 0], ["Si", "4a", 0, 0, 0.25], ["Si", "8h", 0.17, 0.67, 0]]}}, "values": {"volume_Å3_per_atom": 12.5, "density_g_per_cm3": 5.63, "formation_energy_eV_per_atom": -0.683, "band_gap_eV": 0.0, "magnetic_order": "none"}, "measured": ["Measured at an unlisted temperature: a = 9.429 Å and c = 4.756 Å (Acta Chemica Scandinavica 9, 1107, 1955; COD 1539602). The relaxed volume is 5.4% smaller. In the measured cell, the relaxed fractional coordinates put every atom within 0.05 Å of its measured place."], "notes_on_the_results": {"notes": ["Relaxed V₅Si₃: space group I4/mcm, 16 atoms in the primitive cell, 12.50 Å³ per atom, 5.63 g/cm³", "Neighbours: V1 has 10 V (2 at 2.33 and 8 at 2.88 Å) and 4 Si at 2.47 Å. V2 has 6 Si at 2.44 to 2.67 Å and 9 V at 2.63 to 3.11 Å. Si1 has 2 Si at 2.33 Å and 8 V at 2.49 Å. Si2 has 10 V (2 at 2.44, 4 at 2.47 and 4 at 2.67 Å).", "Formation energy: −0.683 eV per atom, from bcc V (space group Im-3m, ferromagnetic in the lowest state that our search found in r²SCAN0, unlike the real metal) and Si (space group Fd-3m).", "Magnetism: no moments. No lower state with moments came from a search in r²SCAN, or from a start with high spins in r²SCAN0.", "r²SCAN had relaxed the crystal to 12.83 Å³ per atom.", "Band gap (r²SCAN0): none, so it is a metal."]}, "run_times": {"this_calculation": ["r²SCAN single point, 17 runs: from 8 s (16 atoms, 45 k-points, spin-polarised) to 70 s (16 atoms, 160 k-points, spin-polarised, light settings) on 4 vCPUs, summing to 8.0 min.", "r²SCAN single point (16 atoms, 648 k-points): 8 s on 16 vCPUs (AMD EPYC).", "r²SCAN relaxation (16 atoms, 180 k-points, 6 steps): 16 s on 4 vCPUs (AMD EPYC 9R45).", "r²SCAN0 single point, 3 runs (16 atoms, 81 k-points): from 66 s to 7.6 min (spin-polarised) on 16 vCPUs (AMD EPYC), summing to 12 min.", "r²SCAN0 relaxation (16 atoms, 81 k-points, 4 steps): 2.7 min on 16 vCPUs (AMD EPYC).", "Together these used 4.4 vCPU-hours."]}}